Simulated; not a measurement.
{"formula": "La5Cu6", "space_group": "Cmmm", "property": "Bader charges", "method": {"name": "r²SCAN, with Bader's analysis of the density", "program": "our DFT code", "known_error": "In our tests on over 100 crystals, our DFT code's and VASP's mean charges of an element differed by 0.01 e in the median, and by about 0.3 e at most, in perchlorates, where our DFT code's match a calculation with all the electrons."}, "notes": ["Sites are numbered by element in the order of the structure's list, and are given only where an element's atoms differ by 0.05 e or more.", "A Bader charge is not an oxidation state: in a salt it's usually smaller, and in an alloy it also counts how the atoms share the space.", "Our own script averages the atoms' charges, and gives any maximum of the density on a bond between two like atoms of a non-metal or metalloid to those atoms.", "Electrons between the atoms, as in an electride, count as an atom's unless the density has a maximum there."], "caution": "The crystal's structure or ground state is in some doubt; see the notes after the results.", "values": {"mean_charges_e": {"La": 1.13, "Cu": -0.95}, "charges_of_unlike_sites_e": {"La1": 1.43, "La2": 1.06, "La3": 1.06, "Cu1": -1.06, "Cu2": -1.03, "Cu3": -0.75}, "mean_basin_volumes_Å3": {"La": 26.3, "Cu": 21.9}}, "structure": {"cell": {"a": 4.382, "b": 30.736, "c": 3.905}, "sites": [["La", "2a", 0, 0, 0], ["La", "4i", 0, 0.386, 0], ["La", "4j", 0, 0.1966, 0.5], ["Cu", "4i", 0, 0.2725, 0], ["Cu", "4j", 0, 0.0816, 0.5], ["Cu", "4j", 0, 0.4601, 0.5]], "relaxed_in": "r²SCAN", "starting_structure": "a calculated one from the Alexandria database"}, "ground_state": {"method": "r²SCAN", "program": "our DFT code", "energy_above_hull_meV_per_atom": 16, "magnetic_order": "ferromagnetic", "kind_of_order_is_decided_in_this_method": false}, "notes_on_the_results": {"notes": ["The remaining notes are on the crystal's structure and ground state.", "The magnetic order is undecided, since a rougher run with opposed spins, which are slight within the atomic spheres, ended near or below parallel spins and wasn't followed up. DFT often gives a metal weak moments that the real one lacks, so this one's may not be real."]}, "run_times": {"this_property": ["Our DFT code, r²SCAN single point with Bader charges (11 atoms, 336 k-points, spin-polarised): 93 s on 16 vCPUs (AMD EPYC)."]}}